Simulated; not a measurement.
{"formula": "Fe3Sn2", "space_group": "R-3m", "property": "relaxed structure and ground state", "method": {"name": "vdW-DF2", "program": "VASP 6.6.1", "in_general": "The crystal is relaxed with density functional theory in VASP, a plane-wave PAW code, using vdW-DF2, a nonlocal van der Waals functional, with spin. DFT starts from a learned potential's guess (PET-MAD or PET-OMat) where that lies near the starting structure, and from the starting structure too where the guess goes far. A few collinear magnetic orders are tried wherever a moment survives, and the relaxation keeps the starting symmetry unless such an order lowers it. All this is at 0 K, for perfectly ordered crystals, without zero-point energy, spin–orbit coupling or a Hubbard U. VASP gives the energies, forces and stresses, and our own optimiser moves the atoms and the cell, with the stress corrected for the finite cutoff.", "caveats": ["This functional's exchange is a GGA's, which makes a magnetic insulator's gap far too narrow, or closes it. In our test rev-vdW-DF2 gave NiCl₂ 1.0 eV, where HSE06 gave 4.2."]}, "notes": ["This functional's exchange is a GGA's, which makes a magnetic insulator's gap far too narrow, or closes it. In our test rev-vdW-DF2 gave NiCl₂ 1.0 eV, where HSE06 gave 4.2."], "structure": {"cell": {"a": 5.499, "c": 20.49}, "sites": [["Fe", "18h", 0.1557, 0.8443, 0.4474], ["Sn", "6c", 0, 0, 0.108], ["Sn", "6c", 0, 0, 0.3292]], "relaxed_in": "vdW-DF2", "starting_structure": "a calculated one from the Materials Project", "before_relaxation": {"space_group": "R-3m", "cell": {"a": 5.327, "c": 20.003}, "sites": [["Fe", "18h", 0.1595, 0.8405, 0.4469], ["Sn", "6c", 0, 0, 0.1046], ["Sn", "6c", 0, 0, 0.3303]]}}, "values": {"volume_Å3_per_atom": 17.88, "density_g_per_cm3": 7.52, "formation_energy_eV_per_atom": 0.168, "band_gap_eV": 0.0, "magnetic_order": "ferromagnetic", "net_spin_moment_μB_per_formula_unit": 6.3, "largest_atomic_spin_moment_μB": 2.23}, "notes_on_the_results": {"notes": ["Relaxed Fe₃Sn₂: space group R-3m, 10 atoms in the primitive cell, 17.88 Å³ per atom, 7.52 g/cm³", "Neighbours: Fe has 6 Fe (2 at 2.57, 2 at 2.62 and 2 at 2.93 Å) and 5 Sn (2 at 2.75, 1 at 2.82 and 2 at 2.84 Å). Sn1 has 9 Fe (6 at 2.75 and 3 at 2.84 Å). Sn2 has 6 Fe (3 at 2.82 and 3 at 2.84 Å) and 3 Sn at 3.18 Å.", "Formation energy: 0.168 eV per atom, from ferromagnetic bcc Fe (space group Im-3m) and grey Sn (space group Fd-3m).", "Magnetism: ferromagnetic, with a net moment of 6.30 μB per formula unit (μ₀M = 0.821 T). The moments within atomic spheres, whose radii are about 0.4 of each atom's shortest bond and so grow with it, are Fe 2.23, Sn1 −0.10, Sn2 −0.07 μB.", "This is the lowest state found from 16 collinear starts. On the structure relaxed from parallel spins, rougher runs with fewer k-points give the states these energies in meV per Fe, by the share of Fe–Fe pairs that are opposed: parallel, 0; none at 2.62 Å, none at 2.93 Å and all at 4.68 Å, +18.5; none at 2.62 Å, 2/3 at 2.93 Å and 1/3 at 4.68 Å, +78; none at 2.62 Å, 2/3 at 2.93 Å and 2/3 at 4.68 Å, +88. With each relaxed and with the full k-points, the best other state lies 17.8 meV per Fe higher. The list leaves out further states, from +127 up.", "Band gap (vdW-DF2): none, so it is a metal. The density of states at the Fermi level, averaged over about 0.1 eV, is 0.52 per eV per atom. Its spin polarisation is 8%, in favour of the minority spin."]}, "run_times": {"this_calculation": ["VASP, vdW-DF2 single point, 13 runs (10 atoms): from 71 s (36 k-points, spin-polarised, light settings) to 9.1 min (196 k-points, spin-polarised, light settings) on 16 vCPUs, summing to 65 min.", "VASP, vdW-DF2 single point, 8 runs (20 atoms, spin-polarised): from 11 min (98 k-points, light settings) to 17 min (147 k-points) on 32 vCPUs, summing to 1.8 h.", "The learned potential PET-OMat, finite-difference Hessian to precondition DFT's relaxation, 3 runs: from 8 s (10 atoms) to 10 s (20 atoms) on 4 vCPUs, summing to 27 s.", "VASP, vdW-DF2 relaxation, 2 runs (10 atoms, spin-polarised): 18 min (196 k-points, 6 steps) and 36 min (128 k-points, 5 steps) on 16 vCPUs (Intel Xeon).", "VASP, vdW-DF2 relaxation (20 atoms, 64 k-points, spin-polarised, 4 steps): 20 min on 32 vCPUs (AMD EPYC).", "VASP, vdW-DF2 single point with band energies (10 atoms, 294 k-points, bands at 90 k-points, spin-polarised): 17 min on 16 vCPUs (AMD EPYC).", "Together these used 106 vCPU-hours."]}}